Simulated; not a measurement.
{"formula": "Sr2Rh4Sb3As", "space_group": "P-4m2", "property": "magnetic moments under pressure", "method": {"name": "r²SCAN, from cells of slightly less and more volume with the shape and atoms relaxed, at 0 K", "program": "dft", "known_error": "In our tests of r²SCAN on three strongly magnetic metals, the net moment's fall with pressure was within 12% of the measured one in two of them, but three times too small in YFe₂, and in 29 crystals whose d ln m/d ln V was 1 or more, another meta-GGA found no magnetic order in half, and typically differed by a factor of two in the rest."}, "notes": ["The values leave out spin–orbit coupling."], "caution": "Some of these results are doubtful; see the notes after them.", "structure": {"cell": {"a": 4.537, "c": 10.393}, "sites": [["Sr", "2g", 0, 0.5, 0.2577], ["Rh", "1a", 0, 0, 0], ["Rh", "1b", 0.5, 0.5, 0], ["Rh", "2g", 0, 0.5, 0.6147], ["Sb", "1c", 0.5, 0.5, 0.5], ["Sb", "2g", 0, 0.5, 0.8688], ["As", "1d", 0, 0, 0.5]], "relaxed_in": "r²SCAN", "starting_structure": "a calculated one from the Alexandria database"}, "values": {"log_moment_slope_with_log_volume": 2.29, "hydrostatic_bulk_modulus_GPa": 104}, "ground_state": {"method": "r²SCAN", "program": "dft", "energy_above_hull_meV_per_atom": 23, "magnetic_order": "antiferromagnetic", "kind_of_order_is_decided_in_this_method": false}, "notes_on_the_results": {"notes": ["With 2% less and more volume (steps of 0.02 in ln V), and the shape and atoms relaxed, in the same magnetic order, the pressure changes by +2.19 and −1.99 GPa, which is a bulk modulus of 104 GPa. Each 1% of volume changes a by 0.36% and c by 0.27%.", "The integral of the spin density's size, which is 0.08 μB per atom, changes by −5.24% when squeezed and by +3.92% when stretched, so d ln m/d ln V is 2.29.", "Its elastic constants didn't settle whether the structure is mechanically stable, and these results are for it with its symmetry kept.", "The remaining notes are on the crystal's structure and ground state.", "The magnetic order is undecided, since the lowest states are too close to rank with confidence. DFT often gives a metal weak moments that the real one lacks, so this one's may not be real."]}, "run_times": {"this_property": ["r²SCAN relaxation in a fixed cell, 7 runs (20 atoms, 256 k-points, spin-polarised): from 45 s (1 step) to 89 s (4 steps) on 16 vCPUs (AMD EPYC), summing to 7.1 min."]}}